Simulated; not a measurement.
{"formula": "Na4Ac3NpS8", "space_group": "R-3m", "property": "effective masses", "method": {"name": "r²SCAN+rVV10 without spin–orbit coupling or phonons, as the bare bands' conductivity masses, averaged over each edge's carriers at 300 K", "program": "The DFT code and BoltzTraP2 26.3.1"}, "notes": ["A carrier's mass is the harmonic mean over directions.", "The distance to the next band is the least at one k-point, among the states within 0.1 eV of the edge.", "A density-of-states mass is that of one band with both spins which would hold as many carriers.", "Spin–orbit coupling splits a degenerate valence top, and can make the holes' density-of-states mass lighter.", "The moments are held in their order, which a real crystal may have lost at 300 K. Another order, even of nearly the same energy, can halve or double a heavy mass.", "Values are capped at 50 mₑ. A heavier mass is only rough, and the interpolation's noise can make it far too light.", "The calculated cell is nearly 4 copies of a smaller one. That folds the bands, so the next band can be the same one, brought from another wavevector.", "In reality an actinide's 5f bands are much changed by spin–orbit coupling and by correlation, which are left out, so the figures for any edge that is made of them are only a rough guide.", "The remaining notes are on the crystal's structure and ground state.", "A partly filled 5f shell has several states in r²SCAN, and a calculation can end in one that is up to 0.1 eV per atom above the lowest, with another gap and another ranking of the magnetic orders.", "The ground state's moments on neptunium are the spins alone, without the orbital moments that spin–orbit coupling brings. The real moments on neptunium, and their order, may be quite different, or they may vanish.", "r²SCAN puts the filled 5f levels of neptunium too high and the empty ones too low, so the real gap may be much wider than r²SCAN's.", "With spin–orbit coupling a gap in r²SCAN+rVV10 is usually too narrow, so it needn't be nearer the real one than the gap without.", "r²SCAN+rVV10 can choose the wrong magnetic order, or give one to a crystal that really has none."], "caution": "Some of these results are doubtful; see the notes after them.", "values": {"electron_mass_mₑ": 0.56, "electron_masses_by_direction_mₑ": {"in the ab plane": 0.49, "along c": 0.77}, "electron_density_of_states_mass_mₑ": 0.34, "effective_density_of_conduction_states_at_300_K_per_cm3": 4.9e+18, "distance_to_the_next_conduction_band_of_its_spin_eV": 0.14, "distance_to_the_conduction_bottom_of_the_other_spin_eV": 0.17, "hole_mass_mₑ": 4.3, "hole_masses_by_direction_mₑ": {"in the ab plane": 2.9, "along c": "over 50"}, "hole_density_of_states_mass_mₑ": 7.1, "effective_density_of_valence_states_at_300_K_per_cm3": 4.7e+20, "distance_to_the_next_valence_band_of_its_spin_eV": 0.0, "distance_to_the_valence_top_of_the_other_spin_eV": 1.62}, "structure": {"cell": {"a": 8.569, "c": 19.736}, "sites": [["Na", "3a", 0, 0, 0], ["Na", "9e", 0.5, 0, 0], ["Ac", "9d", 0.5, 0, 0.5], ["Np", "3b", 0, 0, 0.5], ["S", "6c", 0, 0, 0.2494], ["S", "18h", 0.1607, 0.8393, 0.5802]], "relaxed_in": "r²SCAN+rVV10", "starting_structure": "a calculated one from the Alexandria database"}, "ground_state": {"method": "r²SCAN+rVV10", "program": "dft", "energy_above_hull_meV_per_atom": 14, "magnetic_order": "ferromagnetic", "kind_of_order_is_decided_in_this_method": false}, "notes_on_the_results": {"notes": ["Holes: 2.87 mₑ in the ab plane and 220 along c, with a harmonic mean of 4.27. Their density-of-states mass, that of one band with both spins which would hold as many carriers as all their valleys do, is 7.08 mₑ. Two bands of one spin meet at the edge, to within 5 meV. The other spin's edge lies about 1.62 eV lower.", "The gap of these bands, 1.26 eV, is well under HSE06's, 2.20, so their edges may be other states than the real ones, or have other shapes.", "The remaining notes are on the crystal's structure and ground state.", "The magnetic order is undecided, since the lowest states are too close to rank with confidence.", "The gap depends on the order: in r²SCAN+rVV10 and on the same k-points, another state, with opposed spins and no net moment, has a gap that is 0.07 eV wider."], "on_the_method": {"known_error": "We have no test on magnets or on bands as narrow as its holes', whose masses depend strongly on the functional, and whose real carriers often hop as small polarons."}}, "run_times": {"this_property": ["r²SCAN+rVV10 single point with band energies, 7 runs (16 atoms, 98 k-points, spin-polarised): from 68 s (bands at 19 k-points) to 3.6 min (bands at 253 k-points) on 16 vCPUs (Intel Xeon), summing to 15 min.", "BoltzTraP2, band interpolation and Boltzmann transport (16 atoms, 10 bands, 377 irreducible k-points): 9 s on 4 vCPUs (Intel Xeon).", "Together these used 3.9 vCPU-hours."]}}